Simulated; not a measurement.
{"formula": "BaSrPd2Al4", "space_group": "Amm2", "property": "electric field gradients and quadrupole couplings", "method": {"name": "r²SCAN", "program": "our DFT code", "known_error": "In our tests on 74 crystals, 83 quadrupole couplings of various elements lay typically 10% from the measured ones, and within 25% four times in five, though small ones can be far off."}, "notes": ["The gradients are for atoms at rest. Vzz is the tensor's principal value of largest size. A coupling is the size of eQVzz/h, for the isotope's tabulated quadrupole moment Q (Stone, IAEA, INDC(NDS)-0833, 2021). A site's number counts its element's sites in the structure's order."], "caution": "Some of these results are doubtful; see the notes after them.", "values": {"sites": {"Ba": {"Vzz_1e21_V_per_m2": -11.4, "asymmetry": 0.92, "isotope": "137Ba", "quadrupole_coupling_size_MHz": 65.2, "highest_NQR_line_MHz": 36.9}, "Sr": {"Vzz_1e21_V_per_m2": 7.19, "asymmetry": 0.96, "isotope": "87Sr", "quadrupole_coupling_size_MHz": 53.0, "highest_NQR_line_MHz": 8.14}, "Pd1": {"Vzz_1e21_V_per_m2": 9.9, "asymmetry": 0.01, "isotope": "105Pd", "quadrupole_coupling_size_MHz": 158, "highest_NQR_line_MHz": 47.4}, "Pd2": {"Vzz_1e21_V_per_m2": 7.62, "asymmetry": 0.38, "isotope": "105Pd", "quadrupole_coupling_size_MHz": 122, "highest_NQR_line_MHz": 35.5}, "Al1": {"Vzz_1e21_V_per_m2": 2.5, "asymmetry": 0.0, "Vzz_axis": "at 75° to its shortest bond (to Pd)", "isotope": "27Al", "quadrupole_coupling_size_MHz": 8.86, "highest_NQR_line_MHz": 2.66}, "Al2": {"Vzz_1e21_V_per_m2": 2.96, "asymmetry": 0.13, "Vzz_axis": "at 71° to its shortest bond (to Pd)", "isotope": "27Al", "quadrupole_coupling_size_MHz": 10.5, "highest_NQR_line_MHz": 3.13}}}, "structure": {"cell": {"a": 7.477, "b": 4.272, "c": 11.854}, "sites": [["Ba", "2a", 0, 0, 0], ["Sr", "2b", 0.5, 0, 0.0837], ["Pd", "2a", 0, 0, 0.2661], ["Pd", "2b", 0.5, 0, 0.8177], ["Al", "4c", 0.1904, 0, 0.7281], ["Al", "4c", 0.316, 0, 0.3528]], "relaxed_in": "r²SCAN", "starting_structure": "a calculated one from the Open Quantum Materials Database"}, "ground_state": {"method": "r²SCAN", "program": "our DFT code", "energy_above_hull_meV_per_atom": 10, "magnetic_order": "none"}, "notes_on_the_results": {"notes": ["By Löwdin's projections, Al1's p orbital along the axis of Vzz holds 0.71 electrons, and the two across it 0.76 each on average; Al2's p orbital along the axis of Vzz holds 0.72 electrons, and the two across it 0.77 each on average. These counts move charge from anions to cations, so they compare only between sites with like neighbours, and to about 0.03 electron. In our tests an imbalance of under 0.2 electron followed the gradient poorly.", "The gradient at Pd1 and Pd2 is what is left of large parts that cancel. In our repeats of gradients over 0.3 × 10²¹ V/m² that passed our other checks, our DFT code's and VASP's sizes differed by over a quarter at 3 of 36 sites of Pd and 12 of 55 of Pt.", "At Ba, Sr, Pd1 and Pd2, a coarser mesh of k-points may change the gradient by up to a quarter, or by 0.04 × 10²¹ V/m² where it is small.", "Where the asymmetry is near 1, Vzz's sign and axis say little."]}, "run_times": {"this_property": ["Our DFT code, r²SCAN single point with electric field gradients, 2 runs (8 atoms): 14 s (1,120 k-points) and 22 s (2,058 k-points) on 16 vCPUs (AMD EPYC).", "Our DFT code, r²SCAN single point (8 atoms, 540 k-points): 31 s on 4 vCPUs (AMD EPYC).", "Together these used 12 vCPU-minutes."]}}